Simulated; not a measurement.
{"formula": "TiTa4Nb", "space_group": "P-3m1", "property": "magnetic moments under pressure", "method": {"name": "r²SCAN, from cells of slightly less and more volume with the shape and atoms relaxed, at 0 K", "program": "dft", "known_error": "In our tests of r²SCAN on three strongly magnetic metals, the net moment's fall with pressure was within 12% of the measured one in two of them, but three times too small in YFe₂, and in 29 crystals whose d ln m/d ln V was 1 or more, another meta-GGA found no magnetic order in half, and typically differed by a factor of two in the rest."}, "notes": ["The values leave out spin–orbit coupling."], "caution": "The crystal's structure or ground state is in some doubt; see the notes after the results.", "values": {"log_moment_slope_with_log_volume": 14.3, "hydrostatic_bulk_modulus_GPa": 174}, "structure": {"cell": {"a": 4.646, "c": 5.739}, "sites": [["Ti", "1a", 0, 0, 0], ["Ta", "2d", "1/3", "2/3", 0.158], ["Ta", "2d", "1/3", "2/3", 0.6661], ["Nb", "1b", 0, 0, 0.5]], "relaxed_in": "r²SCAN", "starting_structure": "a calculated one from the Alexandria database"}, "ground_state": {"method": "r²SCAN", "program": "dft", "energy_above_hull_meV_per_atom": 40, "magnetic_order": "ferromagnetic", "kind_of_order_is_decided_in_this_method": false}, "notes_on_the_results": {"notes": ["With 2% less and more volume (steps of 0.02 in ln V), and the shape and atoms relaxed, in the same magnetic order, the pressure changes by +3.60 and −3.36 GPa, which is a bulk modulus of 174 GPa. Each 1% of volume changes a by 0.29% and c by 0.42%.", "The integral of the spin density's size, which is 0.23 μB per atom, changes by −32.01% when squeezed and by +25.19% when stretched, so d ln m/d ln V is 14.30. The net moment changes by −0.210 and +0.131 μB per formula unit.", "The remaining notes are on the crystal's structure and ground state.", "The magnetic order is undecided, since the lowest states are too close to rank with confidence. DFT often gives a metal weak moments that the real one lacks, so this one's may not be real."]}, "run_times": {"this_property": ["r²SCAN relaxation in a fixed cell, 9 runs (6 atoms, 972 k-points, spin-polarised): from 15 s (2 steps) to 25 s (3 steps) on 16 vCPUs (AMD EPYC), summing to 3.0 min."]}}